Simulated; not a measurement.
{"film": "porous organosilicate glass (SiCOH) with two methyl groups to three Si", "gas": "Kr", "method": "Plane-wave PAW DFT in VASP 6.6.1, at Γ, in fixed periodic cells with one neutral molecule or atom of the gas. The learned potential PET-MAD-S 1.6, with D3, proposed the sites and paths, and chose the optimiser's steps. Any structure here was then relaxed on r²SCAN+rVV10's own forces, with a cutoff of 400 eV and VASP's standard PAW datasets for most non-metals. Those settings also gave the vibrations, and leave multiple bonds such as N₂'s about 1% too long. Energies are single points at those structures, with more accurate datasets and a cutoff of 600 eV, in r²SCAN+rVV10, rev-vdW-DF2, PBE0-D3(BJ) and r²SCAN. The last lacks long-range dispersion, and any of them may prefer another site or path than the first's. Spin is assumed to be absent. Energies have no zero-point or thermal term, unless they say so.", "cells": "The film is modelled by 5 periodic cells, with no surface, which were chosen from 12 for a low energy and a wide gap. Each was built from chosen groups, with no dangling bond, by Wooten, Winer and Weaire's bond switching on our own rough springs, at a chosen 1.12 g/cm³ and around a pore about 1 nm wide, so its chemistry is assumed, and a deposited film has more defects. The learned potential PET-MAD-S 1.6 then relaxed each, with or without a brief anneal, and kept whichever of 50 or more local disturbances lowered it, and r²SCAN+rVV10 relaxed it to zero stress. This case tried 5 of them, with their atoms relaxed again in VASP.", "check_against_measurements": "This case has no verdict of its own. r²SCAN+rVV10's medians, with zero-point energy, were compared with measurements by marks that were set beforehand. Plain, melt-quenched amorphous SiO₂ passes, against silica glass. For He, Ne, H₂, O₂, Ar and N₂ the barriers to diffusion are off by 0.11 eV (14%) on average, and the permeabilities, at 200 to 1,000 °C, by a factor of 5. With Kr too, the permeabilities' activation energies are off by 0.16 eV (19%). Ar's barriers are too high, and O₂'s and N₂'s too low. SiO₂ of ordinary density that was built by bond switching is too open: its permeabilities are about 30 times too high, and their activation energies just miss their mark of 25%. A looser set of four barriers to diffusion, whose real films may differ from these cells, is off by 44%, and misses its mark of 35%. He's in amorphous ZrSiO₄ is within 1%, and water's is too low by under 10% in SiO₂ and by about a quarter in porous SiCOH, but H₂'s in hydrogenated carbon is six times too high. Against membranes that probably have pores or defects, with no mark, the activation energies of He and H₂ in SiC:H are six to eight times too high, and in the most methylated SiCOH, He's is about 20% too high and CO₂'s a third of the measured one. So a deposited film may pass a gas far more easily than these cells do.", "known_errors": "These are of the barrier to permeation in r²SCAN+rVV10, with percentages of the values' mean size. A case's cells scatter by 0.42 eV (37%) on average, as a standard deviation, so a median of five is itself rough. In cells of 22 films, nearly all of light elements, eight k-points or single points in a second code (our DFT code) each moved it by under 0.01 eV (under 1%) on average. Relaxing at the final settings moved it by 0.02 eV (1%), mostly through one cell that fell by a fifth. In the learned potential, eight copies of the cell with one molecule lowered it by 0.04 eV (3%) on average, and by up to 0.12 eV, in the 20 that converged. A harder search from another seed gave the same value, to 0.03 eV, in 24 of 28 cells, a lower one in two, a higher one in one, and no path in one. ", "film_alone": {"atoms_in_a_cell": {"Si": 27, "C": 18, "O": 45, "H": 54}, "density_g_per_cm3": 1.32, "median_gap_at_Γ_eV": {"r²SCAN+rVV10": 6.24, "rev-vdW-DF2": 5.26, "PBE0-D3(BJ)": 7.77, "r²SCAN": 6.38}}, "definitions": "A cell's path is the lowest that was found on which the gas can go on without end, in any one direction, through the periodic film. A window is a narrow place between two voids, and a top is a maximum of the energy along a path. The barrier to permeation is the highest top's energy minus the free gas's, and is negative where the whole path lies below that. The barrier to diffusion is that top's energy minus the cell's lowest site's, for a gas that has come to equilibrium among the sites. The gas has to stay whole, with no new covalent bond, though it may bind to a metal's ion, and H₂O, NH₃, HF and H₂ to any cation. Nothing here includes pinholes, cracks, grain boundaries, pores wider than a cell or transport after a reaction, any of which can carry far more in a real film. The potential searched the windows, dropping any hop in which the gas reacts, and it alone shows that a path joins up. DFT converged those of its tops that could be the highest, and their rivals, and then relaxed to both sides of the highest. A ring is a loop of the film's bonds at that top. The gas is followed in straight lines from the top to the minima on both sides, and may cross the smallest ring well before or after the top, which counts only if that ring is still whole. A larger ring is also named if one was found around the gas at the top. A top's lowest vibration is taken for the one along the path, and is left out. The gas's vibrations are harmonic, with the film held. One whose force constant is negative or under 0.05 eV/Å² is listed as soft, and is raised to that wherever it's used. The film's strain energy is that of its atoms as they stand, with the gas taken away, minus the relaxed film's. Two of the film's atoms count as bonded up to 0.33 Å beyond their covalent radii's sum, but not a metal to a metal, Si or Ge, nor two cations that only share an edge. A bond is listed as broken or made only if their distance also changes by more than 0.5 Å.", "cells_with_a_value": 5, "doubts": ["Some of these results are doubtful; see the notes after them."], "median_barrier_to_permeation_eV": {"r²SCAN+rVV10": -0.11, "rev-vdW-DF2": -0.1, "PBE0-D3(BJ)": -0.13, "r²SCAN": 0.05}, "methods_with_dispersion_agree_on_that": {"on_the_sign": true, "spread_eV": 0.03, "as_a_percent_of_r²SCAN+rVV10's": 27}, "median_barrier_to_diffusion_eV": {"r²SCAN+rVV10": 0.11, "rev-vdW-DF2": 0.15, "PBE0-D3(BJ)": 0.12, "r²SCAN": 0.1}, "r²SCAN+rVV10's_medians_with_the_gas's_zero-point_energy_eV": {"permeation": -0.11, "diffusion": 0.11}, "rough_permeability": {"about": "By transition-state theory at each cell's highest top alone: (kT/h) × (q_top/q_gas) × exp(−E/kT) × L²/(3V) ÷ RT. E is the barrier to permeation with no zero-point energy, L the path's repeat and V the cell's volume. q_top is the partition function of the gas's vibrations there, less the lowest, and q_gas the free ideal gas's in a unit volume, both from the bottoms of their wells. Every method takes r²SCAN+rVV10's vibrations. For a dilute gas, the flux through a film is this times the difference in pressure, divided by the thickness. It leaves out other paths and tops, tunnelling, the film's own motion and any change in the film on heating. It's therefore uncertain by a power of ten at best, and by many where the barrier is high, the film is cold or the cells differ.", "median_log10_of_mol_per_m_s_Pa": {"25 °C": {"r²SCAN+rVV10": -11.8, "rev-vdW-DF2": -11.9, "PBE0-D3(BJ)": -11.4, "r²SCAN": -14.7}, "200 °C": {"r²SCAN+rVV10": -12.5, "rev-vdW-DF2": -12.5, "PBE0-D3(BJ)": -12.1, "r²SCAN": -14.2}, "400 °C": {"r²SCAN+rVV10": -12.7, "rev-vdW-DF2": -12.8, "PBE0-D3(BJ)": -12.4, "r²SCAN": -13.9}}, "r²SCAN+rVV10's_in_each_cell": {"25 °C": [-11.9, -12.2, -11.6, -11.8, -11.3], "200 °C": [-12.5, -12.7, -12.1, -12.5, -12.1], "400 °C": [-12.8, -13.0, -12.4, -12.7, -12.4]}}, "by_cell": {"cell 1": {"search": "The potential tried 75 windows and relaxed 35 hops among 43 sites, in 11,274 force calls. The path repeats after 13.3 Å. DFT was run at 4 of its 5 tops, and at 10 of rival paths. It found a dip beside the highest, and so searched on beyond that.", "highest_top": {"energy_above_the_free_gas_eV": {"r²SCAN+rVV10": -0.12, "rev-vdW-DF2": -0.06, "PBE0-D3(BJ)": -0.12, "r²SCAN": 0.05}, "r²SCAN+rVV10": {"zero-point_energy_above_the_free_gas's_eV": 0.01, "gas's_wavenumbers_per_cm": [40, 80], "nearest_contacts_Å": "Kr···H 2.95, Kr···H 3.08, Kr···H 3.13, Kr···O 3.16, Kr···H 3.36, Kr···H 3.37", "gas's_Bader_charge": 0.01, "from_its_centre_to_the_untouched_film's_nearest_atom_Å": 2.49, "film's_largest_move_Å": "H 1.02", "film's_strain_energy_eV": 0.05, "film's_bonds_changed": "none", "film's_atoms_within_4_Å_of_that_centre": "H -1.11 -1.29 2.41; H -1.18 0.44 2.81; H -2.63 -1.51 0.74; O 1.74 1.07 -2.41; H 3.18 0.97 0.47; H 0.31 -1.70 -2.90; O -3.22 1.10 -0.53; H -2.67 -2.02 -0.96; C -1.34 -0.57 3.20; H 3.49 -0.55 -0.41; C -3.29 -1.69 -0.12; O -0.62 1.18 -3.49; C 3.71 0.53 -0.38; Si 0.87 0.56 -3.69; O -1.85 2.89 -1.88"}}, "barrier_to_diffusion_eV": {"r²SCAN+rVV10": 0.1, "rev-vdW-DF2": 0.16, "PBE0-D3(BJ)": 0.12, "r²SCAN": 0.1}, "the_step_across_that_top_in_r²SCAN+rVV10": {"gas's_move_Å": 2.3, "film's_largest_move_Å": 0.7, "smallest_ring_found_that_the_gas_passes_through": "our search found none, but can miss a large one", "top_above_the_minima_on_its_two_sides,_at_the_relaxations'_settings_eV": [0.08, 0.0]}}, "cell 2": {"search": "The potential tried 73 windows and relaxed 32 hops among 29 sites, in 10,827 force calls. The path repeats after 13.3 Å. DFT was run at 6 of its 6 tops, and at 9 of rival paths.", "highest_top": {"energy_above_the_free_gas_eV": {"r²SCAN+rVV10": -0.1, "rev-vdW-DF2": -0.07, "PBE0-D3(BJ)": -0.1, "r²SCAN": 0.05}, "r²SCAN+rVV10": {"it_is": "a converged saddle", "zero-point_energy_above_the_free_gas's_eV": 0.01, "gas's_wavenumbers_per_cm": [50, 60], "nearest_contacts_Å": "Kr···H 2.92, Kr···H 3.03, Kr···H 3.11, Kr···H 3.16, Kr···H 3.21, Kr···O 3.45", "gas's_Bader_charge": 0.01, "from_its_centre_to_the_untouched_film's_nearest_atom_Å": 2.56, "film's_largest_move_Å": "H 0.37", "film's_strain_energy_eV": 0.05, "film's_bonds_changed": "none", "film's_atoms_within_4_Å_of_that_centre": "H 2.34 0.51 -1.66; H -0.40 2.42 1.77; H -0.73 -2.68 1.41; H -2.29 -1.91 1.05; H -1.60 2.73 0.51; O 0.36 -1.67 -3.00; H 2.95 -1.15 -1.46; C 2.78 -0.35 -2.19; C -0.91 3.21 1.22; C -1.78 -2.87 1.17; O -1.24 -3.20 -1.63; O 1.08 3.56 -0.82"}}, "barrier_to_diffusion_eV": {"r²SCAN+rVV10": 0.15, "rev-vdW-DF2": 0.17, "PBE0-D3(BJ)": 0.15, "r²SCAN": 0.13}, "the_step_across_that_top_in_r²SCAN+rVV10": {"gas's_move_Å": 6.0, "film's_largest_move_Å": 0.1, "smallest_ring_found_that_the_gas_passes_through": "our search found none, but can miss a large one", "top_above_the_minima_on_its_two_sides,_at_the_relaxations'_settings_eV": [0.06, 0.14]}}, "cell 3": {"search": "The potential tried 75 windows and relaxed 56 hops among 46 sites, in 9,430 force calls. The path repeats after 12.9 Å. DFT was run at 8 of its 8 tops, and at 8 of rival paths.", "highest_top": {"energy_above_the_free_gas_eV": {"r²SCAN+rVV10": -0.11, "rev-vdW-DF2": -0.1, "PBE0-D3(BJ)": -0.13, "r²SCAN": -0.02}, "r²SCAN+rVV10": {"it_is": "the highest of a few structures that were relaxed across the path, as no saddle converged near the proposed one", "zero-point_energy_above_the_free_gas's_eV": 0.0, "gas's_wavenumbers_per_cm": [30, 30], "nearest_contacts_Å": "Kr···H 3.08, Kr···H 3.11, Kr···O 3.60, Kr···C 3.86, Kr···H 3.87, Kr···C 3.91", "gas's_Bader_charge": 0.0, "from_its_centre_to_the_untouched_film's_nearest_atom_Å": 3.04, "film's_largest_move_Å": "H 0.08", "film's_strain_energy_eV": 0.0, "film's_bonds_changed": "none", "film's_atoms_within_4_Å_of_that_centre": "H 2.75 1.25 0.63; H -1.03 1.14 -2.71; O 1.97 1.85 -2.37; C -0.78 2.12 -3.13; H -1.02 2.88 -2.37; C 3.56 1.61 0.00"}}, "barrier_to_diffusion_eV": {"r²SCAN+rVV10": 0.09, "rev-vdW-DF2": 0.1, "PBE0-D3(BJ)": 0.09, "r²SCAN": 0.05}}, "cell 4": {"search": "The potential tried 74 windows and relaxed 37 hops among 37 sites, in 10,317 force calls. The path repeats after 12.6 Å. DFT was run at 9 of its 10 tops, and at 7 of rival paths.", "highest_top": {"energy_above_the_free_gas_eV": {"r²SCAN+rVV10": -0.11, "rev-vdW-DF2": -0.11, "PBE0-D3(BJ)": -0.16, "r²SCAN": 0.0}, "r²SCAN+rVV10": {"it_is": "the highest of a few structures that were relaxed across the path, as no saddle converged near the proposed one", "zero-point_energy_above_the_free_gas's_eV": 0.01, "gas's_wavenumbers_per_cm": [40, 50], "nearest_contacts_Å": "Kr···H 2.87, Kr···H 2.91, Kr···H 3.17, Kr···O 3.39, Kr···C 3.75, Kr···O 3.81", "gas's_Bader_charge": 0.0, "from_its_centre_to_the_untouched_film's_nearest_atom_Å": 2.64, "film's_largest_move_Å": "H 0.38", "film's_strain_energy_eV": 0.02, "film's_bonds_changed": "none", "film's_atoms_within_4_Å_of_that_centre": "H -1.31 -2.42 0.82; H 1.29 2.52 -0.66; H -0.65 0.88 2.97; O 0.98 -1.85 -2.67; C 1.96 3.19 -0.12; O 1.83 -3.28 -0.63; C -1.51 -3.08 1.67; H -1.11 -2.60 2.57; H 1.48 3.45 0.83; O 0.22 0.31 -3.85; H 2.88 2.66 0.10"}}, "barrier_to_diffusion_eV": {"r²SCAN+rVV10": 0.11, "rev-vdW-DF2": 0.11, "PBE0-D3(BJ)": 0.07, "r²SCAN": 0.07}, "the_step_across_that_top_in_r²SCAN+rVV10": {"gas's_move_Å": 4.0, "film's_largest_move_Å": 0.3, "smallest_ring_found_that_the_gas_passes_through": "our search found none, but can miss a large one", "top_above_the_minima_on_its_two_sides,_at_the_relaxations'_settings_eV": [0.06, 0.03]}}, "cell 5": {"search": "The potential tried 71 windows and relaxed 17 hops among 27 sites, in 5,673 force calls. The path repeats after 17.5 Å. DFT was run at 7 of its 7 tops, and at 5 of rival paths.", "highest_top": {"energy_above_the_free_gas_eV": {"r²SCAN+rVV10": -0.14, "rev-vdW-DF2": -0.1, "PBE0-D3(BJ)": -0.13, "r²SCAN": 0.06}, "r²SCAN+rVV10": {"it_is": "a converged saddle", "zero-point_energy_above_the_free_gas's_eV": 0.01, "gas's_wavenumbers_per_cm": [30, 90], "nearest_contacts_Å": "Kr···H 2.78, Kr···O 3.08, Kr···H 3.20, Kr···H 3.36, Kr···H 3.39, Kr···C 3.39", "gas's_Bader_charge": 0.01, "from_its_centre_to_the_untouched_film's_nearest_atom_Å": 2.69, "film's_largest_move_Å": "H 0.26", "film's_strain_energy_eV": 0.03, "film's_bonds_changed": "none", "film's_atoms_within_4_Å_of_that_centre": "H -0.03 0.90 2.63; O 0.18 -0.31 -3.06; H -1.77 2.39 -1.16; H -0.18 -0.73 3.27; H 1.42 0.00 3.07; C 0.39 0.20 3.36; O 1.25 -2.86 1.50; O -1.52 -2.16 -2.30; H -0.49 3.43 -0.56; O -1.32 -3.34 1.04; O 3.36 -1.22 1.27; Si -1.16 -1.10 -3.47; C -1.31 3.38 -1.29; Si 1.02 0.92 -3.69"}}, "barrier_to_diffusion_eV": {"r²SCAN+rVV10": 0.11, "rev-vdW-DF2": 0.15, "PBE0-D3(BJ)": 0.12, "r²SCAN": 0.13}, "the_step_across_that_top_in_r²SCAN+rVV10": {"gas's_move_Å": 4.3, "film's_largest_move_Å": 0.6, "smallest_ring_found_that_the_gas_passes_through": "our search found none, but can miss a large one", "top_above_the_minima_on_its_two_sides,_at_the_relaxations'_settings_eV": [0.08, 0.11]}}}, "notes_on_the_results": {"doubts": ["The relaxations from the two sides of cell 3's highest top ended in about the same place, so DFT hasn't shown what it joins.", "The search in cell 3 stopped at its limit, so a lower path is more likely to have been missed there.", "The search in cell 4 stopped at its limit, so a lower path is more likely to have been missed there."]}, "run_times": ["r²SCAN+rVV10 relaxation and vibrations of the free gas, in VASP (1 atoms): 47 s on 16 vCPUs (AMD EPYC).", "single points in r²SCAN+rVV10, then rev-vdW-DF2, then r²SCAN, then PBE0-D3(BJ), in VASP, 16 runs (1 to 145 atoms): 177 to 2,414 s each on 16 vCPUs (AMD EPYC, Intel Xeon).", "r²SCAN+rVV10 relaxation of the film alone, in VASP, 6 runs (144 atoms): 348 to 1,865 s each on 16 vCPUs (AMD EPYC, Intel Xeon).", "the search for sites and paths with the learned potential PET-MAD-S 1.6, 5 runs (145 atoms): 684 to 2,760 s each on 16 vCPUs (AMD EPYC, Intel Xeon).", "r²SCAN+rVV10 relaxation of the gas at a site, in VASP, 20 runs (145 atoms): 157 to 736 s each on 16 vCPUs (AMD EPYC, Intel Xeon).", "r²SCAN+rVV10 search for the saddle at a top, in VASP, 74 runs (145 atoms): 475 to 4,119 s each on 16 vCPUs (AMD EPYC, Intel Xeon).", "r²SCAN+rVV10 relaxations from both sides of the highest top, in VASP, 5 runs (145 atoms): 1,477 to 2,139 s each on 16 vCPUs (AMD EPYC, Intel Xeon).", "single points in r²SCAN+rVV10, in VASP, 10 runs (144 atoms): 317 to 688 s each on 16 vCPUs (AMD EPYC, Intel Xeon).", "r²SCAN+rVV10 vibrations of the gas in the held film, in VASP, 10 runs (145 atoms): 449 to 865 s each on 16 vCPUs (AMD EPYC, Intel Xeon)."]}